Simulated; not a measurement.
{"formula": "Sr2MgRh4Sn3", "space_group": "P-4m2", "property": "plasma frequency and Fermi velocity", "method": {"name": "r²SCAN", "program": "The DFT code and BoltzTraP2 26.3.1", "known_error": "In our tests on 28 metals, its plasma frequencies missed the measured ones by 13% in the median and were mostly too high, most of all in the magnets Fe and FeSn, at 1.7 and 2.6 times the measured."}, "notes": ["BoltzTraP2 interpolated the bands from 105 irreducible k-points. The sums over the Fermi surface are at 300 K, without spin–orbit coupling. The plasma frequency is Drude's, unscreened. All electrons are taken to have one mean free path λ, which isn't calculated. Correlations that make electrons heavier are left out."], "structure": {"cell": {"a": 4.456, "c": 10.977}, "sites": [["Sr", "2g", 0, 0.5, 0.2539], ["Mg", "1a", 0, 0, 0], ["Rh", "1c", 0.5, 0.5, 0.5], ["Rh", "1d", 0, 0, 0.5], ["Rh", "2g", 0, 0.5, 0.8672], ["Sn", "1b", 0.5, 0.5, 0], ["Sn", "2g", 0, 0.5, 0.6259]], "relaxed_in": "r²SCAN", "starting_structure": "a calculated one from the Alexandria database"}, "values": {"plasma_frequency_eV": 3.68, "rms_fermi_velocity_1e5_m_per_s": 5.18, "resistivity_times_mean_free_path_1e-16_ohm_m2": 19.2, "lowest_plasma_frequency_eV": 3.39, "highest_plasma_frequency_eV": 3.82, "resistivity_times_mean_free_path_along_best_axis_1e-16_ohm_m2": 17.4, "resistivity_times_mean_free_path_along_worst_axis_1e-16_ohm_m2": 24.2}, "ground_state": {"method": "r²SCAN", "program": "dft", "energy_above_hull_meV_per_atom": 34, "magnetic_order": "none"}, "notes_on_the_results": {"notes": ["The plasma frequency is 3.82 eV in the ab plane and 3.39 along c, with a root mean square of 3.68. On their own k-mesh, these sums have 0.42 states per eV and atom at the Fermi level.", "The resistivity times λ is 17.4 × 10⁻¹⁶ Ω m² in the ab plane and 24.2 along c, with a harmonic mean of 19.2."]}, "run_times": {"this_property": ["r²SCAN single point with band energies (10 atoms, 196 k-points, bands at 50 k-points): 35 s on 4 vCPUs (AMD EPYC).", "r²SCAN single point with band energies, 2 runs (10 atoms, 196 k-points): 16 s (bands at 105 k-points) and 41 s (bands at 320 k-points) on 16 vCPUs.", "BoltzTraP2, band interpolation and Boltzmann transport, 2 runs (10 atoms, 9 bands): 4 s (105 irreducible k-points) and 5 s (50 irreducible k-points) on 4 vCPUs (AMD EPYC).", "Together these used 18 vCPU-minutes."]}}